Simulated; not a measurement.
{"formula": "Fr2LiLaI6", "space_group": "Fm-3m", "property": "electric field gradients and quadrupole couplings", "method": {"name": "r²SCAN+rVV10", "program": "dft", "known_error": "In our tests on 74 crystals, 83 quadrupole couplings of various elements lay typically 10% from the measured ones, and within 25% four times in five, though small ones can be far off."}, "notes": ["The gradients are for atoms at rest. Vzz is the tensor's principal value of largest size. A coupling is the size of eQVzz/h, for the isotope's tabulated quadrupole moment Q (Stone, IAEA, INDC(NDS)-0833, 2021).", "Spin–orbit coupling is left out, which can move the gradients at and beside I. In our tests it moved some heavy elements' by next to nothing, and Bi's in Bi₂Se₃ by over half.", "The remaining notes are on the crystal's structure and ground state.", "Nearly all the compounds of Fr from which the hull is built are copies of like elements' compounds, so a missing competing phase is likelier than usual.", "The gap of a halide in r²SCAN+rVV10 is typically 25 to 35% too narrow, by our tests.", "With spin–orbit coupling a gap in r²SCAN+rVV10 is usually too narrow, so it needn't be nearer the real one than the gap without."], "values": {"sites": {"Fr": {"Vzz_1e21_V_per_m2": 0.0}, "Li": {"Vzz_1e21_V_per_m2": 0.0}, "La": {"Vzz_1e21_V_per_m2": 0.0}, "I": {"Vzz_1e21_V_per_m2": 10.3, "asymmetry": 0.0, "Vzz_axis": "along ⟨100⟩ (along its bonds to La and Li)", "isotope": "127I", "quadrupole_coupling_size_MHz": 172, "highest_NQR_line_MHz": 51.6}}}, "structure": {"cell": {"a": 12.121}, "sites": [["Fr", "8c", 0.25, 0.25, 0.25], ["Li", "4a", 0, 0, 0], ["La", "4b", 0.5, 0.5, 0.5], ["I", "24e", 0.2421, 0, 0]], "relaxed_in": "r²SCAN+rVV10", "starting_structure": "a guess, made by putting other elements into another crystal's structure, with its cell estimated from like compounds, by learned potentials and a fit to DFT's volumes"}, "ground_state": {"method": "r²SCAN+rVV10", "program": "dft", "energy_above_hull_meV_per_atom": 3, "magnetic_order": "none"}, "notes_on_the_results": {"notes": ["Among the atoms of I, Vzz lies along 3 different directions.", "By Löwdin's projections, I's p orbital along the axis of Vzz holds 1.76 electrons, and the two across it 1.88 each on average. These counts move charge from anions to cations, so they compare only between sites with like neighbours, and to about 0.03 electron. In our tests an imbalance of under 0.2 electron followed the gradient poorly."]}, "run_times": {"this_property": ["r²SCAN+rVV10 single point with electric field gradients (10 atoms, 5×5×5 k-mesh): 40 s on 4 vCPUs (Intel Xeon).", "r²SCAN+rVV10 single point (10 atoms, 5×5×5 k-mesh): 46 s on 4 vCPUs (Intel Xeon).", "Together these used 5.7 vCPU-minutes."]}}